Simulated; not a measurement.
{"formula": "Ba(OH)Br", "space_group": "Pnma", "property": "large polarons", "method": {"name": "r²SCAN, by Fröhlich's model and Feynman's solution of it, from the band masses, the Born charges and the vibrations at Γ", "program": "dft", "known_error": "In our tests on six simple semiconductors and halides, the electrons' coupling lay within 20% of the value that follows from measurements in five (listed by Devreese, arXiv:cond-mat/0004497) and was half of it in CuCl (whose measured phonon we took from memory), and holes, edges of d or f bands and compounds of Pb, Bi or Po weren't tested."}, "notes": ["Spin–orbit coupling is left out. Where an edge is made of the levels of Br, other than s levels, it can change that carrier's mass severalfold, and the other values change with the mass.", "Masses are in electron masses, at the polar phonons' energy from each band edge, and α is the Fröhlich coupling. The model leaves out short-range forces, which can trap a carrier whatever its α.", "The remaining notes are on the crystal's structure and ground state.", "The gap in r²SCAN is typically 20 to 30% too narrow, by our tests."], "caution": "Some of these results are doubtful; see the notes after them.", "structure": {"cell": {"a": 7.606, "b": 4.391, "c": 10.523}, "sites": [["Ba", "4c", 0.1966, 0.25, 0.0919], ["O", "4c", 0.3612, 0.25, 0.4624], ["H", "4c", 0.2645, 0.25, 0.4032], ["Br", "4c", 0.4654, 0.25, 0.8227]], "relaxed_in": "r²SCAN", "starting_structure": "a calculated one from the Materials Project"}, "values": {"electron_frohlich_coupling": 3.25, "electron_polaron_binding_meV": 89, "electron_polaron_mass_m_e": 0.78, "hole_frohlich_coupling": 6.45, "hole_polaron_binding_meV": null, "hole_polaron_mass_m_e": null, "mean_longitudinal_polar_phonon_meV": 26}, "ground_state": {"method": "r²SCAN", "program": "dft", "energy_above_hull_meV_per_atom": 0, "magnetic_order": "none"}, "notes_on_the_results": {"notes": ["ε∞ is 3.07 and ε₀ is 9.33, and 1/ε∞ − 1/ε₀, as a mean over directions, is 0.217. The longitudinal polar modes that screen most lie between 13 and 64 meV. One mean stands for them only roughly.", "Electrons, at Γ: the conductivity mass is 0.39, and α uses ⟨√m⟩² = 0.39. Summed over the polar modes, α is 3.25, and with a mean phonon of 26 meV the length √(ħ/2mω) is 19.3 Å. The polaron is bound by 89.4 meV, and its mass is 0.78.", "Holes, at Γ: the conductivity mass is 1.3, and α uses ⟨√m⟩² = 1.5. Summed over the polar modes, α is 6.45, and with a mean phonon of 26 meV the length √(ħ/2mω) is 9.8 Å. The polaron is bound by 189 meV, and its mass is 45. With the band's anisotropy, the coupling is taken to add to the polaron's mass as α = 8.13 would in a round band. By direction and band, the masses run from about 0.59 to 4.1 or more, so one mass stands for them only roughly. The polaron's binding and mass count as no value, since so strongly coupled a carrier may well trap itself and hop, which a large polaron's model doesn't describe."]}, "run_times": {"this_property": ["r²SCAN DFPT Γ-point phonons, permittivity and Born charges with their ground state (16 atoms, 36 k-points, further k-points of its own for the field's response): 35 s on 16 vCPUs (AMD EPYC).", "r²SCAN single point with band energies (16 atoms, 36 k-points, bands at 56 k-points): 11 s on 16 vCPUs (AMD EPYC).", "Together these used 12 vCPU-minutes."]}}